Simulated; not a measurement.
{"formula": "Ag2PuBr6", "space_group": "P2_1/c", "property": "band gap", "method": {"name": "HSE06, without phonons or spin–orbit coupling", "program": "dft", "known_error": "We have no test on such magnets, and in our tests on four magnetic dioxides of actinides HSE06 missed the measured gap by 0.3 eV on average."}, "notes": ["The least direct gap is taken within one spin.", "HSE06's band edges were sought on its k-mesh, at points where the ground state's bands lie at or near their edges, and where its own levels pointed to a narrower gap. So a place that symmetry doesn't fix is usually taken from those bands, and is only rough.", "HSE06 with spin–orbit coupling isn't set up here for magnets.", "Spin–orbit coupling, which is left out, splits a partly filled f shell, and may change this gap markedly.", "Coordinates of k are in the reciprocal axes of the conventional cell.", "The remaining notes are on the crystal's structure and ground state.", "A partly filled 5f shell has several states in r²SCAN, and a calculation can end in one that is up to 0.1 eV per atom above the lowest, with another gap and another ranking of the magnetic orders.", "r²SCAN puts the filled 5f levels of plutonium too high and the empty ones too low, so the real gap may be much wider than r²SCAN's, as it was by 1.5 to 2 eV in our tests of three dioxides.", "The ground state's two gaps alone don't show whether spin–orbit coupling has inverted the bands.", "r²SCAN+rVV10 can choose the wrong magnetic order, or give one to a crystal that really has none."], "caution": "The crystal's structure or ground state is in some doubt; see the notes after the results.", "values": {"band_gap_eV": 0.99, "gap_type": "indirect", "valence_top_at": "near k = (0, 0.17, 0)", "conduction_bottom_at": "zone-boundary point k = (0, 0.5, 0)", "least_direct_gap_eV": 1.06, "least_direct_gap_at": "near k = (0, 0.22, 0)", "band_gap_with_spin_orbit_eV": null}, "structure": {"cell": {"a": 6.619, "b": 7.371, "c": 12.543, "beta": 122.51}, "sites": [["Ag", "4e", 0.3189, 0.1326, 0.8363], ["Pu", "2a", 0, 0, 0], ["Br", "4e", 0.1001, 0.1732, 0.4329], ["Br", "4e", 0.2388, 0.7002, 0.4134], ["Br", "4e", 0.4061, 0.044, 0.2432]], "relaxed_in": "r²SCAN+rVV10", "starting_structure": "a calculated one from the Alexandria database"}, "ground_state": {"method": "r²SCAN+rVV10", "program": "dft", "energy_above_hull_meV_per_atom": 19, "band_gap_eV": 0.14, "band_gap_with_spin_orbit_eV": 0.42, "magnetic_order": "ferromagnetic"}, "notes_on_the_results": {"notes": ["At their nearest, the two edges' k-points lie 0.28 Å⁻¹ apart.", "Both edges belong to the majority spin.", "The remaining notes are on the crystal's structure and ground state.", "The crystal's relaxation moved far from the starting structure.", "The crystal's strongest bonds, judged by their lengths, formed chains before its relaxation, and now form a three-dimensional network.", "The ground state's moments on plutonium are the spins alone, without the orbital moments that spin–orbit coupling brings. The real moments on plutonium, and their order, may be quite different, or they may vanish."]}, "run_times": {"this_property": ["HSE06 single point with band energies (18 atoms, 18 k-points, bands at 10 k-points, spin-polarised): 20 min on 16 vCPUs (AMD EPYC).", "HSE06 single point with band energies (18 atoms, 18 k-points, bands at 10 k-points, spin-polarised): 19 min on 32 vCPUs (Intel Xeon).", "PBEsol+U single point, 3 runs (18 atoms, 6 k-points, spin-polarised): 28 s to 2.3 min each on 4 vCPUs, summing to 3.4 min.", "PBEsol+U search for the lowest filling of the orbitals (18 atoms, 6 k-points, spin-polarised, light settings): 6.3 min on 4 vCPUs (Intel Xeon).", "Together these used 16 vCPU-hours."]}}